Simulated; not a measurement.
{"formula": "BaAg8S5", "space_group": "P2_1/m", "property": "Bader charges", "method": {"name": "r²SCAN, with Bader's analysis of the density", "program": "our DFT code", "known_error": "In our tests on over 100 crystals, our DFT code's and VASP's mean charges of an element differed by 0.01 e in the median, and by about 0.3 e at most, in perchlorates, where our DFT code's match a calculation with all the electrons."}, "notes": ["Sites are numbered by element in the order of the structure's list, and are given only where an element's atoms differ by 0.05 e or more.", "A Bader charge is not an oxidation state: in a salt it's usually smaller, and in an alloy it also counts how the atoms share the space.", "Our own script averages the atoms' charges, and gives any maximum of the density on a bond between two like atoms of a non-metal or metalloid to those atoms.", "The remaining notes are on the crystal's structure and ground state.", "r²SCAN puts Cu's and Ag's filled d levels too high, so such a compound's gap is typically 0.6 to 1.1 eV too narrow, and can close."], "structure": {"cell": {"a": 7.863, "b": 17.432, "c": 9.006, "beta": 108.35}, "sites": [["Ag", "2a", 0, 0, 0], ["Ag", "2d", 0.5, 0, 0.5], ["Ag", "4f", 0.0654, 0.1614, 0.8733], ["Ag", "4f", 0.0628, 0.0047, 0.3525], ["Ag", "4f", 0.1115, 0.1608, 0.543], ["Ag", "4f", 0.1228, 0.1627, 0.221], ["Ag", "4f", 0.2464, 0.5979, 0.9219], ["Ag", "4f", 0.3141, 0.0477, 0.7859], ["Ag", "4f", 0.3691, 0.0479, 0.15], ["Ba", "2e", 0.5707, 0.25, 0.7499], ["Ba", "2e", 0.6079, 0.25, 0.2899], ["S", "2e", 0.8868, 0.25, 0.0708], ["S", "2e", 0.9155, 0.25, 0.6247], ["S", "4f", 0.2195, 0.5707, 0.638], ["S", "4f", 0.2279, 0.5736, 0.2015], ["S", "4f", 0.3756, 0.135, 0.4569], ["S", "4f", 0.404, 0.1512, 0.975]], "relaxed_in": "r²SCAN", "starting_structure": "a measured one from the Crystallography Open Database"}, "values": {"mean_charges_e": {"Ag": 0.33, "Ba": 1.52, "S": -0.84}, "charges_of_unlike_sites_e": {"Ag1": 0.26, "Ag2": 0.42, "Ag3": 0.38, "Ag4": 0.38, "Ag5": 0.3, "Ag6": 0.28, "Ag7": 0.35, "Ag8": 0.3, "Ag9": 0.34, "S1": -0.91, "S2": -0.91, "S3": -0.78, "S4": -0.74, "S5": -0.88, "S6": -0.87}, "mean_basin_volumes_Å3": {"Ag": 18.7, "Ba": 26.4, "S": 23.4}}, "ground_state": {"method": "r²SCAN", "program": "our DFT code", "energy_above_hull_meV_per_atom": 0, "magnetic_order": "none"}, "run_times": {"this_property": ["Our DFT code, r²SCAN single point with Bader charges (56 atoms, 40 k-points): 1.9 min on 16 vCPUs (AMD EPYC)."]}}